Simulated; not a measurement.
{"formula": "Y3CuGeS7", "space_group": "P6_3", "property": "point defect", "of": {"defect": "N on S's site", "site": ["S", "2b", "1/3", "2/3", 0.7929]}, "method": {"name": "DD-RSH-CAM supercell at one k-point, with the atoms held where r²SCAN left them after a search in PBEsol, and corrected for its size", "program": "VASP 6.6.1, with our DFT code for the band gap and the permittivities, and pydefect 0.10.1 for the correction", "known_error": "Four deep acceptors' levels were 0.4 to 1.2 eV deeper than measured."}, "notes": ["Only the nearest neighbours are listed, so longer bonds may be left out.", "The remaining notes are on the crystal's structure and ground state.", "r²SCAN puts Cu's and Ag's filled d levels too high, so such a compound's gap is typically 0.6 to 1.1 eV too narrow, and can close."], "structure": {"cell": {"a": 9.844, "c": 5.855}, "sites": [["Y", "6c", 0.1359, 0.3582, 0], ["Cu", "2a", 0, 0, 0.0673], ["Ge", "2b", "1/3", "2/3", 0.4185], ["S", "2b", "1/3", "2/3", 0.7929], ["S", "6c", 0.0987, 0.577, 0.2593], ["S", "6c", 0.1013, 0.2581, 0.5462]], "relaxed_in": "r²SCAN", "starting_structure": "a calculated one from the Materials Project"}, "values": {"host_band_gap_eV": 3.27, "stable_charges": [0, -1], "further_charges_may_be_stable": true, "transition_levels": [{"charges": "0/-1", "above_valence_band_eV": 1.37, "below_conduction_band_eV": 1.9}]}, "ground_state": {"method": "r²SCAN", "program": "our DFT code", "energy_above_hull_meV_per_atom": 0, "magnetic_order": "none"}, "notes_on_the_results": {"notes": ["Charges from +1 to −1 were calculated, in a supercell of 48 atoms whose images lie 9.8 Å apart. There, at one mean-value k-point, away from Γ, VASP relaxed 13 defect structures with PBEsol, and then, with r²SCAN, the best at each charge that the defect held. A relaxation stops, often at its first step in the second functional, once it is predicted to gain under 4 meV more in the first or 8 meV in the second, and that gain is counted. One that runs out of steps may have up to 50 meV left. The size correction (after Kumagai and Oba) uses a static permittivity of 14.6 to 16.4 by axis. Of three sites it is on the one that is lowest at a charge of −1, by 0.03 and 0.35 eV in PBEsol. Its other charges were started only there, and on another site its levels may differ.", "VASP then ran DD-RSH-CAM on two of the defect's structures and on the perfect cell, with the atoms held. Those are the states that were stable in r²SCAN or might become so, and the hybrid hasn't tested any other charge. The valence-band top is the perfect cell's highest level, moved by r²SCAN's step from its k-point to the true top, and the gap of 3.3 eV is DD-RSH-CAM's by our DFT code. DD-RSH-CAM's share of exact exchange falls from 100% at short range to 14% at long range, which is the inverse of the crystal's electronic permittivity, and is half way between at 0.4 Å. In our tests DD-RSH-CAM gives Cu₂O its measured gap, but makes those of CuCl, CuBr and CuI 0.5 to 0.8 eV too wide.", "As the Fermi level rises through the gap, the defect's charge goes from 0 to −1. (0/−1) lies 1.37 eV above the valence-band top and 1.90 eV below the conduction-band bottom. No positive state was found to be stable in the gap (but no starting structure put a second hole into the first one's distortion).", "Counting from the valence-band top, the study from r²SCAN's energies, in HSE06's gap of 2.9 eV, has (0/−1) at 0.75 eV. That puts (0/−1) 2.11 eV below HSE06's conduction-band bottom. That study's energy at a charge of 0 isn't plain r²SCAN's, whose self-interaction tends to spread a carrier. The trapped hole's energy is taken from its orbital, as calculated in the same structure without that carrier.", "At a charge of −1, it has 1 Ge at 1.81 Å and 2 Y at 2.34 Å, where S had 1 Ge at 2.19 Å and 3 Y at 2.93 Å (of which 1 Y is now 3.33 Å away), and lies 0.3 Å off the site. At a charge of 0, with one unpaired electron and 82% of the atoms' spin on one Cu, it has 1 Ge at 1.85 Å and 3 Y at 2.36 to 2.60 Å, where S had 1 Ge at 2.19 Å and 3 Y at 2.93 Å.", "With self-interaction taken out, the study in r²SCAN traps a hole 0.75 eV from the valence-band top, at a charge of 0. Methods can differ by half an eV or more on such a carrier, even on one structure."]}, "run_times": {"this_property": ["Our DFT code, r²SCAN DFPT permittivity and Born charges with their ground state (24 atoms, 45 k-points, further k-points of its own for the field's response): 34 s on 16 vCPUs (AMD EPYC).", "Our DFT code, RPA@r²SCAN dielectric matrix at one q-point with its ground state (24 atoms, 2 k-points, 2,050 empty bands, 150 eV screening cutoff): 96 s on 16 vCPUs (AMD EPYC).", "Our DFT code, DD-RSH-CAM single point (24 atoms, 36 k-points): 6.7 min on 16 vCPUs (Intel Xeon).", "Our DFT code, DD-RSH-CAM's screened stand-in single point with band energies (24 atoms, 36 k-points, bands at 3 k-points): 5.8 min on 16 vCPUs (AMD EPYC).", "Our DFT code, r²SCAN single point (24 atoms, 36 k-points): 18 s on 4 vCPUs (AMD EPYC).", "Our DFT code, HSE06 single point with band energies (24 atoms, 36 k-points, bands at 3 k-points): 3.8 min on 16 vCPUs (AMD EPYC).", "Our DFT code, r²SCAN single point with band energies (24 atoms, 45 k-points, bands at 4 k-points): 28 s on 4 vCPUs (AMD EPYC).", "Our DFT code, r²SCAN DFPT Γ-point phonons, permittivity and Born charges with their ground state (24 atoms, 45 k-points, further k-points of its own for the field's response): 2.0 min on 16 vCPUs (AMD EPYC).", "pydefect, finite-size charge corrections, 25 runs: 2 to 4 s each on 4 vCPUs, summing to 63 s.", "Its runs, timed or not, include those on the perfect crystal, and the semilocal search for the defect's structures."]}}